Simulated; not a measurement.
{"title": "H* + H* → H₂(g), at two bonded surface atoms (Ga–H and N–H) on GaN(10-10), with one Mg atom in the nearest like top site that isn't bonded to the site", "sort": "recombinative desorption", "process": "epitaxy on GaN from the vapour, or its doping, pretreatment or contamination", "equation": "H* + H* → H₂(g)", "surface": "GaN(10-10), with one Mg atom in the nearest like top site that isn't bonded to the site: the unreconstructed m-plane. It is clean but for the reacting site. The site is two bonded surface atoms (Ga and N), which each bear H. In the equation, * marks a group on the surface.", "series": [{"series": "recombinative desorption, as a guest atom changes (reaction: H* + H* → H₂(g); crystal: GaN; face: (10-10); cover of the other sites: none; at two bonded surface atoms (Ga–H and N–H))", "what_changes": "a guest atom", "here": "with one Mg atom in the nearest like top site that isn't bonded to the site"}, {"series": "recombinative desorption, as the reaction changes (crystal: GaN; face: (10-10); cover of the other sites: none; site: two bonded surface atoms; a guest atom: with one Mg atom in the nearest like top site that isn't bonded to the site)", "what_changes": "the reaction", "here": "H* + H* → H₂(g), at two bonded surface atoms (Ga–H and N–H)"}], "method": {"slab": "The slab has 6 atomic layers, and was built at the bulk's r²SCAN+rVV10 lattice constants. Its lowest two layers are held, as is the underside's ending of H. The top's reconstruction and cover were chosen, and weren't tested against others. For this record DFT relaxed all but the 48 held atoms of the slab's 114 (Ga₄₇MgN₄₈H₁₈), in a periodic cell of 12.71 by 10.35 Å at 90° (1.32 nm²) that is 22.5 Å high.", "dft": "Plane-wave PAW DFT in our DFT code, with a cutoff of 510 eV (around which the plane waves fade out), a 2×2 mesh of k-points shifted from Γ by 0.5 and 0.5 of a step, Gaussian smearing of 0.02 eV and a dipole correction. Each gas is one molecule in a box, at the same cutoff. Structures were converged on r²SCAN+rVV10's own forces, to 0.03 eV/Å unless a doubt says otherwise, by our optimiser, in which a learned potential only chooses the next point. Each energy is then a single point with a search for lower electronic states, magnetic ones included. The values in HSE06-D3(BJ), rev-vdW-DF2 and RPBE are such single points on r²SCAN+rVV10's structures, and not those methods' own minima or saddles. RPBE has no dispersion term, so can put a state that dispersion binds, as it does a large adsorbed molecule, far too high.", "search": "Paths were searched with the potential PET-MAD (PET-MAD-S 1.6, learned from r²SCAN without spin), with D3(BJ) added. From 1 choice of reacting atoms it relaxed 95 poses with the bonds half made, tried to climb from 1 of them to saddles, and drove the bonds from 10 other starts, and found 11 paths, repeats included. One of the lowest paths was then tried in DFT. Each saddle has a negative curvature in DFT, and was followed down on both sides. A lower path, or another reaction altogether, may exist.", "zero_point_terms": "They are harmonic, from the vibrations of 8 atoms at and around the reacting bonds, with all the others held. Each is for r²SCAN+rVV10's own states, and needn't suit a method whose value is between others."}, "known_errors": ["This sort of step missed our check against measurements. Against 6 measured barriers to the desorption of H₂ from Si, Ge and diamond, and of HCl and HBr from Ge, with zero-point terms added and the lowest of our mechanisms for each, r²SCAN+rVV10 was off by 0.33 eV on average (15% of their mean size), and too high in 4. On the same structures the error was 0.34 eV (15%) in HSE06-D3(BJ), 0.43 eV (19%) in rev-vdW-DF2, 0.49 eV (21%) in RPBE. Of 8 differences over 0.3 eV between those cases, r²SCAN+rVV10 had the right sign in 8, and was off by 0.63 eV (39%) on average. Most of the references rest on desorption peaks with an assumed prefactor, and are uncertain by about 15%. The largest misses, on diamond, are each for one mechanism. ", "In 94 random steps of this kind, a second search with two to four times the tries found a path more than 0.1 eV lower, or one with no barrier, in 6, where barriers averaged 1.0 eV. Six slower ones hadn't ended, and neither search can find a mechanism that wasn't among its routes.", "On our structures, mostly of non-metals, VASP's single points repeated 133 of r²SCAN+rVV10's barriers to 0.008 eV on average (1% of their mean size), and 159 reaction energies to 0.012 eV (1%). A finer k-mesh moved such values by under 0.01 eV on average (under 1%), and by 0.17 eV at most.", "Energies are electronic ones, extrapolated to no smearing, with no zero-point, thermal or entropy terms and no spin–orbit coupling. They hold for this slab and coverage, and the slab's size wasn't varied for this case."], "reacting_bonds": {"site_and_mechanism": "the two groups join and leave", "bonds_to_form": ["H113–H114"], "bonds_to_break": ["Ga2–H113", "N6–H114"]}, "outcome": "One saddle was found on the path.", "values": [{"quantity": "barrier", "definition": "The energy of the saddle less that of the surface before the step.", "eV": {"r²SCAN+rVV10": 2.33, "HSE06-D3(BJ)": 2.37, "rev-vdW-DF2": 2.27, "RPBE": 2.28}, "agreement": "The slab's 3 methods with dispersion span 0.10 eV, or 4% of r²SCAN+rVV10's value.", "zero_point_term_to_add_eV": {"r²SCAN+rVV10": -0.16}}, {"quantity": "reverse barrier", "definition": "The energy of the saddle less that of the path's end.", "eV": {"r²SCAN+rVV10": 0.7, "HSE06-D3(BJ)": 0.69, "rev-vdW-DF2": 0.75, "RPBE": 0.8}, "agreement": "The slab's 3 methods with dispersion span 0.06 eV, or 9% of r²SCAN+rVV10's value.", "zero_point_term_to_add_eV": {"r²SCAN+rVV10": -0.02}}, {"quantity": "reaction energy", "definition": "The energy of the products apart less that of the surface before the step. It's negative where the step releases energy. The surface after is the lowest of 2 relaxed forms.", "eV": {"r²SCAN+rVV10": 1.78, "HSE06-D3(BJ)": 1.85, "rev-vdW-DF2": 1.61, "RPBE": 1.44}, "agreement": "The slab's 3 methods with dispersion agree on the sign, and span 0.24 eV, or 13% of r²SCAN+rVV10's value. RPBE, without dispersion, has the same sign as r²SCAN+rVV10.", "zero_point_term_to_add_eV": {"r²SCAN+rVV10": -0.23}}, {"quantity": "reaction energy before anything leaves", "definition": "The energy of the path's end less that of the surface before the step.", "eV": {"r²SCAN+rVV10": 1.63, "HSE06-D3(BJ)": 1.68, "rev-vdW-DF2": 1.51, "RPBE": 1.48}, "agreement": "The slab's 3 methods with dispersion agree on the sign, and span 0.17 eV, or 10% of r²SCAN+rVV10's value. RPBE, without dispersion, has the same sign as r²SCAN+rVV10.", "zero_point_term_to_add_eV": {"r²SCAN+rVV10": -0.14}}, {"quantity": "desorption energy of what leaves", "definition": "The energy of the products apart less that of the path's end. It includes the surface's relaxation afterwards, and no barrier to it was searched for.", "eV": {"r²SCAN+rVV10": 0.15, "HSE06-D3(BJ)": 0.17, "rev-vdW-DF2": 0.1, "RPBE": -0.04}, "agreement": "The slab's 3 methods with dispersion agree on the sign, and span 0.07 eV, or 47% of r²SCAN+rVV10's value. RPBE, without dispersion, has the opposite sign to r²SCAN+rVV10.", "zero_point_term_to_add_eV": {"r²SCAN+rVV10": -0.1}}], "rate_constants": {"about": "log₁₀ of rates in s⁻¹ over one saddle at one site, by harmonic transition-state theory. Each takes its method's energies, and r²SCAN+rVV10's quantum vibrations of the atoms that the zero-point terms cover, with those under 50 cm⁻¹ raised to that. The spread is that of the methods with dispersion. It isn't the whole error, since tunnelling, other paths, anharmonic motion and the other atoms' entropy are left out. None is given where a barrier is too low for the theory, or from a molecule that the method binds by under 3kT. They haven't been checked against measurements, and aren't rates of growth or etching.", "tables": [{"of": "From the surface before the step over the saddle.", "rates": [{"celsius": 700, "log10_per_second": {"r²SCAN+rVV10": 2.0, "HSE06-D3(BJ)": 1.8, "rev-vdW-DF2": 2.3, "RPBE": 2.3}, "spread_in_decades": 0.5}, {"celsius": 900, "log10_per_second": {"r²SCAN+rVV10": 3.9, "HSE06-D3(BJ)": 3.8, "rev-vdW-DF2": 4.2, "RPBE": 4.2}, "spread_in_decades": 0.4}, {"celsius": 1100, "log10_per_second": {"r²SCAN+rVV10": 5.4, "HSE06-D3(BJ)": 5.2, "rev-vdW-DF2": 5.6, "RPBE": 5.6}, "spread_in_decades": 0.4}]}]}, "states": {"about": "All of these are r²SCAN+rVV10's, unless a key names another method. An atom's number is its place in the cell, and a bonded neighbour is any atom within about 1.3 times the sum of the covalent radii, which at a saddle can be a mere contact. Energies count from the surface before the step, with any arriving gas far away. An imaginary wavenumber is from DFT's curvature along a direction that the optimiser's model gave, so its size is a lower limit. Stiff vibrations are the harmonic ones above 1300 cm⁻¹, of the atoms around the reacting bonds alone. Atoms' moments are Hirshfeld's. A slab's gap and edges are those of the whole thin slab at its k-points, surface states and underside included, so they aren't the material's own. Those points omit Γ, so they can overstate even the slab's gap, and serve only to compare states. Where a molecule has no bound empty level, its LUMO is a state of its box. The dipole is the whole cell's, and is positive where its positive end is on top.", "in_order": [{"state": "the surface before the step", "is": "a minimum", "energy_eV": 0.0, "lengths_Å": {"H113–H114": 2.74, "Ga2–H113": 1.56, "N6–H114": 1.02}, "stiff_vibrations_per_cm": [1933, 3460], "bonded_neighbours_Å": {"Ga2": "H113 1.56, N22 1.92, N23 1.96, N6 2.00", "N6": "H114 1.02, Ga26 1.92, Ga27 1.93, Ga2 2.00", "H113": "Ga2 1.56", "H114": "N6 1.02"}, "bader_charges_e": {"Ga2": 1.51, "N6": -1.48, "H113": -0.41, "H114": 0.35}, "moments_muB": {"cell": 1.0, "N5": 0.77}, "gap_eV": {"r²SCAN+rVV10": 0.95, "HSE06-D3(BJ)": 1.87}, "band_edges_from_the_vacuum_eV": {"r²SCAN+rVV10": {"highest_filled": -5.55, "lowest_empty": -4.61}, "HSE06-D3(BJ)": {"highest_filled": -5.96, "lowest_empty": -4.08}}, "dipole_e_Å": 0.4}, {"state": "the path's start", "is": "a minimum", "energy_eV": 0.0, "lengths_Å": {"H113–H114": 2.74, "Ga2–H113": 1.56, "N6–H114": 1.02}}, {"state": "the saddle", "is": "a saddle", "energy_eV": 2.33, "lengths_Å": {"H113–H114": 0.94, "Ga2–H113": 1.92, "N6–H114": 1.53}, "angles_deg": {"Ga2–H113–H114": 71, "N6–H114–H113": 149}, "imaginary_wavenumber_per_cm": 1192, "stiff_vibrations_per_cm": [1564, 1964], "bonded_neighbours_Å": {"Ga2": "H114 1.84, H113 1.92, N22 1.86, N23 1.89, N6 1.91", "N6": "Ga26 1.88, Ga27 1.89, Ga2 1.91", "H113": "H114 0.94, Ga2 1.92", "H114": "H113 0.94, Ga2 1.84"}, "bader_charges_e": {"Ga2": 1.63, "N6": -1.61, "H113": -0.34, "H114": 0.27}, "moments_muB": {"cell": 1.0, "N5": 0.77}, "gap_eV": {"r²SCAN+rVV10": 1.05, "HSE06-D3(BJ)": 1.99}, "dipole_e_Å": 0.39}, {"state": "the path's end", "is": "a minimum", "energy_eV": 1.63, "lengths_Å": {"H113–H114": 0.76, "Ga2–H113": 2.55, "N6–H114": 3.38}, "stiff_vibrations_per_cm": [4184], "bonded_neighbours_Å": {"Ga2": "N6 1.82, N22 1.86, N23 1.90", "N6": "Ga2 1.82, Ga26 1.88, Ga27 1.89", "H113": "H114 0.76", "H114": "H113 0.76"}, "bader_charges_e": {"Ga2": 1.57, "N6": -1.6, "H113": 0.05, "H114": -0.06}, "moments_muB": {"cell": 1.0, "N5": 0.77}, "gap_eV": {"r²SCAN+rVV10": 1.1, "HSE06-D3(BJ)": 2.04}, "dipole_e_Å": 0.45}, {"state": "the surface after the step", "is": "a minimum", "bonded_neighbours_Å": {"Ga2": "N6 1.82, N22 1.86, N23 1.90", "N6": "Ga2 1.82, Ga26 1.88, Ga27 1.89"}, "bader_charges_e": {"Ga2": 1.54, "N6": -1.6}, "moments_muB": {"cell": 1.0, "N5": 0.77}, "gap_eV": {"r²SCAN+rVV10": 1.09, "HSE06-D3(BJ)": 2.03}, "band_edges_from_the_vacuum_eV": {"r²SCAN+rVV10": {"highest_filled": -5.61, "lowest_empty": -4.51}, "HSE06-D3(BJ)": {"highest_filled": -5.99, "lowest_empty": -3.96}}, "dipole_e_Å": 0.39}, {"state": "the leaving gas", "is": "a molecule of H₂", "lengths_Å": {"H113–H114": 0.74}, "stiff_vibrations_per_cm": [4429], "bonded_neighbours_Å": {"H113": "H114 0.74", "H114": "H113 0.74"}, "bader_charges_e": {"H113": 0.0, "H114": 0.0}, "homo_lumo_gap_eV": {"r²SCAN+rVV10": 10.91, "HSE06-D3(BJ)": 11.48}}]}, "structures": {"about": "Positions in Å of the reacting groups and the atoms that hold them, with the vacuum along +z. The slab is periodic in its plane, so two bonded atoms may be printed a cell apart. The minima and saddles are r²SCAN+rVV10's.", "the path's start": "Ga2 4.77 2.52 14.01; N6 4.77 4.51 13.86; N22 3.27 1.93 12.97; N23 6.35 1.93 13.00; Ga26 3.17 5.14 13.00; Ga27 6.40 5.13 13.02; H113 4.75 2.18 15.52; H114 4.79 4.83 14.83", "the saddle": "Ga2 4.78 2.64 13.69; N6 4.77 4.54 13.89; N22 3.23 1.89 12.97; N23 6.38 1.91 12.99; Ga26 3.21 5.15 13.04; Ga27 6.36 5.14 13.08; H113 4.75 2.86 15.59; H114 4.76 3.71 15.18", "the path's end": "Ga2 4.78 2.73 13.63; N6 4.77 4.53 13.91; N22 3.25 1.90 12.97; N23 6.37 1.91 12.99; Ga26 3.21 5.14 13.06; Ga27 6.35 5.14 13.09; H113 4.82 1.17 15.64; H114 4.86 1.85 15.98"}, "run_times": ["relaxations with the learned potential PET-MAD and D3(BJ) (114 atoms): 30 s on 8 vCPUs (AMD EPYC).", "search for the step's paths with the learned potential PET-MAD and D3(BJ) (114 atoms): 482 s on 16 vCPUs (AMD EPYC).", "r²SCAN+rVV10 relaxation in our DFT code, with the learned potential PET-MAD choosing the steps, 3 runs (112 to 114 atoms): 214 to 362 s each on 16 vCPUs (AMD EPYC).", "r²SCAN+rVV10 single point in our DFT code, with a search for lower electronic states, 6 runs (112 to 114 atoms): 164 to 338 s each on 16 vCPUs (AMD EPYC, AMD EPYC 9755, Intel Xeon).", "r²SCAN+rVV10 search for saddles and their ends in our DFT code, with the learned potential PET-MAD choosing the steps (114 atoms): 1,587 s on 16 vCPUs (Intel Xeon).", "r²SCAN+rVV10 relaxation of a molecule in our DFT code, with the learned potential PET-MAD choosing the steps (2 atoms): 16 s on 8 vCPUs (AMD EPYC).", "r²SCAN+rVV10 single point of a molecule in our DFT code, with a search for lower electronic states (2 atoms): 18 s on 8 vCPUs (AMD EPYC).", "rev-vdW-DF2 single point of a molecule in our DFT code, with a search for lower electronic states (2 atoms): 17 s on 8 vCPUs (Intel Xeon).", "RPBE single point of a molecule in our DFT code, with a search for lower electronic states (2 atoms): 9 s on 8 vCPUs (Intel Xeon).", "HSE06-D3(BJ) single point of a molecule in our DFT code, with a search for lower electronic states (2 atoms): 14 s on 8 vCPUs (Intel Xeon).", "rev-vdW-DF2 single point in our DFT code, with a search for lower electronic states (114 atoms): 313 s on 16 vCPUs (Intel Xeon).", "RPBE single point in our DFT code, with a search for lower electronic states (114 atoms): 263 s on 16 vCPUs (Intel Xeon).", "HSE06-D3(BJ) single point in our DFT code, with a search for lower electronic states (114 atoms): 26 s on one H100.", "rev-vdW-DF2 single points on 3 structures in our DFT code, with a search for lower electronic states (114 atoms): 557 s on 16 vCPUs (AMD EPYC).", "RPBE single points on 3 structures in our DFT code, with a search for lower electronic states (114 atoms): 809 s on 16 vCPUs (Intel Xeon).", "HSE06-D3(BJ) single points on 3 structures in our DFT code, with a search for lower electronic states (114 atoms): 69 s on one H100.", "r²SCAN+rVV10 force constants by finite differences in our DFT code, 4 runs (112 to 114 atoms): 1,032 to 3,742 s each on 16 vCPUs (AMD EPYC, Intel Xeon).", "r²SCAN+rVV10 force constants by finite differences in our DFT code (2 atoms): 33 s on 8 vCPUs (Intel Xeon)."]}